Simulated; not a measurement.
{"formula": "C3H8NO5P", "space_group": "P2_1/c", "property": "band gap", "method": {"name": "HSE06, without phonons or spin–orbit coupling, but for the values that name the coupling", "program": "dft", "known_error": "In our tests on crystals of molecules or rare-gas atoms, HSE06's gap was 2 to 4.6 eV narrower than our G₀W₀'s and 3.8 narrower than one measured band gap, though 0.3 above one edge of absorption."}, "structure": {"cell": {"a": 8.659, "b": 7.862, "c": 9.648, "beta": 107.09}, "sites": [["C", "4e", 0.0137, 0.1084, 0.3512], ["C", "4e", 0.1171, 0.0384, 0.2625], ["C", "4e", 0.3423, 0.2467, 0.3237], ["H", "4e", 0.0828, 0.0945, 0.1542], ["H", "4e", 0.0982, 0.5987, 0.7515], ["H", "4e", 0.2161, 0.6132, 0.1594], ["H", "4e", 0.2677, 0.1687, 0.8666], ["H", "4e", 0.3189, 0.0232, 0.4396], ["H", "4e", 0.3235, 0.2229, 0.7097], ["H", "4e", 0.3525, 0.5068, 0.7776], ["H", "4e", 0.5044, 0.614, 0.3893], ["P", "4e", 0.4471, 0.7236, 0.5721], ["O", "4e", 0.0685, 0.1745, 0.4696], ["O", "4e", 0.1393, 0.5872, 0.2193], ["O", "4e", 0.3515, 0.6203, 0.0865], ["O", "4e", 0.3951, 0.5543, 0.6162], ["O", "4e", 0.4521, 0.7218, 0.4096], ["N", "4e", 0.2907, 0.0679, 0.3332]], "relaxed_in": "r²SCAN+rVV10", "starting_structure": "a measured one from the Crystallography Open Database"}, "values": {"band_gap_eV": 7.12, "gap_type": "direct", "valence_top_at": "Γ", "conduction_bottom_at": "Γ", "least_direct_gap_eV": 7.12, "band_gap_with_spin_orbit_eV": 7.12}, "ground_state": {"method": "r²SCAN+rVV10", "program": "dft", "energy_above_hull_meV_per_atom": 156, "band_gap_eV": 5.76, "magnetic_order": "none"}, "notes_on_the_results": {"notes": ["Spin–orbit coupling doesn't change the gap in r²SCAN on this structure, and so is taken not to change HSE06's."]}, "run_times": {"this_property": ["HSE06 single point with band energies (72 atoms, 12 k-points, bands at 7 k-points): 60 s on 16 vCPUs (Intel Xeon).", "r²SCAN single point, 2 runs (72 atoms): 10 s (3×3×3 k-mesh) and 23 s (60 k-points) on 16 vCPUs (Intel Xeon).", "r²SCAN single point with band energies, 2 runs (72 atoms, 3×3×3 k-mesh): 7 s (bands at 5 k-points) and 44 s (bands at 68 k-points) on 16 vCPUs.", "r²SCAN+SOC single point with band energies (72 atoms, 3×3×3 k-mesh, with a search for the band edges over many further k-points): 95 s on 16 vCPUs (Intel Xeon).", "Together these used 64 vCPU-minutes.", "Of these, the runs added for a study of the band edges with spin–orbit coupling (methods run: r²SCAN, r²SCAN+SOC) used 48 vCPU-minutes.", "A calculation may also rest on runs that weren't added for it."]}}